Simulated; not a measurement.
{"formula": "LiSr3TaO6", "space_group": "R-3c", "property": "phonon spectrum", "method": {"name": "harmonic phonons by finite displacements in r²SCAN", "program": "The DFT code for the forces and phonopy 4.13 for the interpolation, with our own scripts for the force constants and sums", "known_error": "In our tests of r²SCAN on insulators without moments, the highest optical frequency at Γ, without any longitudinal shift, was typically 1.3% from the measured one (91 crystals) and the entropy at 298 K 1.2% (62), with nine in ten within about 6 and 4%, but one soft polar mode was 30% too low."}, "notes": ["The force constants are from frozen waves at 4 distinct wavevectors, on a superlattice that is at least 13 Å across.", "The LO–TO splitting is from Born charges and ε∞ found by perturbation theory with r²SCAN.", "The sums over the modes are given whether or not the crystal survives to each temperature, and leave out anharmonicity and thermal expansion.", "An instability between the calculated wavevectors could be missed, as could a weak one to a uniform strain.", "The Debye temperature is that of a Debye spectrum with the same mean frequency, and can lie far from the usual one, which rests on the sound waves.", "The dispersion's lines are in the reciprocal axes of the conventional cell, and run from Γ up to the wave that doubles the primitive cell. A point with * is interpolated, which is least sure for the lowest branches, and can make a real mode imaginary. At ζ = 0 the longitudinal modes have their shift for that direction.", "Wavevectors q are in the reciprocal axes of the conventional cell.", "The values leave out spin–orbit coupling.", "The remaining notes are on the crystal's structure and ground state.", "In a wide-gap oxide of Ti, V, Nb, Ta, Mo or W, the gap in r²SCAN is typically 0 to 15% below the measured edge of absorption, by our tests."], "values": {"has_imaginary_modes": false, "highest_frequency_cm-1": 754, "optical_frequencies_at_gamma_cm-1": [78, 82, 82, 92, 92, 101, 101, 111, 118, 122, 128, 128, 138, 138, 146, 155, 155, 169, 169, 169, 172, 172, 175, 175, 180, 186, 187, 187, 194, 204, 216, 229, 229, 249, 249, 260, 274, 274, 307, 328, 328, 367, 367, 385, 385, 390, 414, 414, 418, 420, 428, 495, 495, 498, 550, 550, 550, 565, 565, 612, 612, 747, 748], "frequencies_at_zone_boundary_cm-1": {"q = (0, 1/2, 1)": [40, 61, 65, 77, 78, 84, 92, 94, 103, 104, 112, 114, 116, 124, 131, 133, 136, 146, 148, 157, 158, 159, 161, 166, 168, 179, 181, 184, 184, 188, 194, 204, 205, 224, 234, 234, 251, 256, 257, 287, 303, 309, 327, 331, 361, 376, 395, 397, 399, 403, 420, 423, 432, 437, 498, 508, 531, 538, 554, 555, 605, 607, 611, 648, 752, 752], "q = (1/2, 0, 1/2)": [68, 68, 74, 74, 84, 84, 94, 94, 102, 102, 107, 107, 122, 122, 131, 131, 140, 140, 146, 146, 160, 160, 170, 170, 177, 177, 179, 179, 184, 184, 198, 198, 202, 202, 244, 244, 262, 262, 283, 283, 298, 298, 332, 332, 367, 367, 396, 396, 412, 412, 415, 415, 425, 425, 511, 511, 522, 522, 557, 557, 591, 591, 643, 643, 750, 750], "q = (0, 0, 3/2)": [79, 79, 79, 79, 80, 80, 96, 96, 96, 96, 116, 116, 120, 120, 120, 120, 151, 151, 151, 151, 152, 152, 166, 166, 168, 168, 168, 168, 197, 197, 197, 197, 197, 197, 250, 250, 285, 285, 285, 285, 291, 291, 335, 335, 335, 335, 410, 410, 410, 410, 420, 420, 427, 427, 528, 528, 528, 528, 562, 562, 611, 611, 611, 611, 754, 754]}, "dispersion_cm-1": {"(ζ, 0, 0)": {"ζ = 0": [0, 0, 0, 78, 82, 83, 92, 92, 101, 101, 111, 118, 122, 128, 128, 138, 138, 146, 155, 155, 169, 169, 169, 172, 172, 175, 180, 182, 186, 187, 194, 205, 214, 216, 229, 235, 249, 249, 260, 274, 307, 323, 328, 347, 367, 385, 385, 390, 414, 414, 418, 419, 426, 428, 495, 499, 499, 550, 550, 565, 565, 612, 612, 677, 747, 748], "ζ = 3/4*": [53, 62, 70, 74, 77, 85, 87, 94, 105, 109, 111, 113, 118, 119, 128, 129, 139, 144, 146, 149, 154, 160, 161, 169, 170, 172, 177, 180, 185, 187, 196, 205, 208, 228, 233, 244, 248, 255, 279, 289, 303, 307, 322, 333, 355, 380, 384, 391, 404, 416, 420, 422, 425, 436, 504, 506, 526, 545, 548, 565, 599, 601, 617, 645, 751, 751], "ζ = 3/2": [40, 61, 65, 77, 78, 84, 92, 94, 103, 104, 112, 114, 116, 124, 131, 133, 136, 146, 148, 157, 158, 159, 161, 166, 168, 179, 181, 184, 184, 188, 194, 204, 205, 224, 234, 234, 251, 256, 257, 287, 303, 309, 327, 331, 361, 376, 395, 397, 399, 403, 420, 423, 432, 437, 498, 508, 531, 538, 554, 555, 605, 607, 611, 648, 752, 752]}, "(ζ, ζ, 0)": {"ζ = 0": [0, 0, 0, 78, 82, 83, 92, 92, 101, 101, 111, 118, 122, 128, 128, 138, 138, 146, 155, 155, 169, 169, 169, 172, 172, 175, 180, 182, 186, 187, 194, 205, 214, 216, 229, 235, 249, 249, 260, 274, 307, 323, 328, 347, 367, 385, 385, 390, 414, 414, 418, 419, 426, 428, 495, 499, 499, 550, 550, 565, 565, 612, 612, 677, 747, 748], "ζ = 1/3*": [44, 61, 71, 74, 80, 86, 89, 98, 103, 107, 114, 115, 121, 122, 124, 130, 134, 148, 148, 152, 155, 156, 162, 171, 172, 177, 178, 181, 185, 187, 194, 204, 211, 226, 231, 239, 249, 254, 257, 287, 302, 313, 333, 337, 350, 381, 386, 401, 402, 406, 419, 421, 431, 436, 499, 507, 519, 549, 550, 552, 587, 612, 613, 657, 750, 752], "ζ = 1/2": [40, 61, 65, 77, 78, 84, 92, 94, 103, 104, 112, 114, 116, 124, 131, 133, 136, 146, 148, 157, 158, 159, 161, 166, 168, 179, 181, 184, 184, 188, 194, 204, 205, 224, 234, 234, 251, 256, 257, 287, 303, 309, 327, 331, 361, 376, 395, 397, 399, 403, 420, 423, 432, 437, 498, 508, 531, 538, 554, 555, 605, 607, 611, 648, 752, 752]}, "(0, 0, ζ)": {"ζ = 0": [0, 0, 0, 82, 82, 84, 92, 92, 101, 101, 111, 118, 122, 128, 128, 138, 138, 150, 155, 155, 169, 169, 169, 172, 172, 175, 175, 180, 186, 187, 187, 205, 208, 229, 229, 249, 249, 260, 274, 274, 307, 328, 328, 351, 367, 367, 385, 385, 390, 414, 414, 418, 419, 433, 495, 495, 550, 550, 550, 565, 565, 612, 612, 666, 747, 748], "ζ = 3/4*": [57, 57, 70, 73, 73, 84, 84, 92, 105, 105, 107, 118, 118, 125, 131, 132, 132, 135, 135, 154, 157, 166, 166, 167, 172, 172, 184, 187, 187, 192, 192, 195, 207, 207, 224, 245, 263, 263, 283, 295, 295, 308, 308, 352, 366, 366, 389, 389, 399, 419, 419, 419, 423, 432, 506, 506, 533, 536, 536, 580, 580, 625, 625, 632, 748, 751], "ζ = 3/2": [79, 79, 79, 79, 80, 80, 96, 96, 96, 96, 116, 116, 120, 120, 120, 120, 151, 151, 151, 151, 152, 152, 166, 166, 168, 168, 168, 168, 197, 197, 197, 197, 197, 197, 250, 250, 285, 285, 285, 285, 291, 291, 335, 335, 335, 335, 410, 410, 410, 410, 420, 420, 427, 427, 528, 528, 528, 528, 562, 562, 611, 611, 611, 611, 754, 754]}}, "density_of_states": {"bin_width_cm-1": 40, "percent_of_modes": [0, 6, 13, 13, 16, 5, 6, 5, 4, 4, 10, 0, 3, 5, 3, 3, 1, 0, 3]}, "mean_frequency_cm-1": 283, "mean_frequency_by_element_cm-1": {"Li": 247, "Sr": 147, "Ta": 175, "O": 375}, "debye_temperature_of_the_mean_frequency_K": 543, "widest_gap_cm-1": 70, "branch_groups": [{"branches": 54, "range_cm-1": [0, 437], "kinetic_energy_percent": {"O": 45, "Sr": 33, "Li": 11, "Ta": 11}}, {"branches": 10, "range_cm-1": [495, 677], "kinetic_energy_percent": {"O": 96}}, {"branches": 2, "range_cm-1": [747, 754], "kinetic_energy_percent": {"O": 99}}], "zero_point_energy_meV_per_atom": 52.6, "vibrational_free_energy_meV_per_atom": {"50 K": 52, "100 K": 50, "200 K": 37, "298 K": 15, "600 K": -90, "1000 K": -287}, "vibrational_entropy_J_per_K_mol_atoms": {"50 K": 2.1, "100 K": 7.4, "200 K": 17.3, "298 K": 25.0, "600 K": 40.7, "1000 K": 53.1}, "isochoric_heat_capacity_J_per_K_mol_atoms": {"50 K": 4.7, "100 K": 10.9, "200 K": 17.7, "298 K": 20.8, "600 K": 23.7, "1000 K": 24.5}, "isochoric_specific_heat_at_298_K_J_per_g_K": 0.418, "mean_on_site_force_constant_N_per_m": {"Li": 33, "Sr": 130, "Ta": 507, "O": 164}, "rms_displacement_along_one_axis_at_298_K_Å": {"Li": 0.232, "Sr": 0.081, "Ta": 0.066, "O": 0.106}, "rms_displacement_along_one_axis_at_0_K_Å": {"Li": 0.121, "Sr": 0.039, "Ta": 0.029, "O": 0.063}, "rms_displacement_by_axis_at_298_K_Å": {"Li": {"c": 0.139, "perpendicular to c": 0.267}, "Sr": {"c": 0.08, "perpendicular to c": 0.081}, "Ta": {"c": 0.068, "perpendicular to c": 0.065}, "O": {"c": 0.111, "perpendicular to c": 0.104}}}, "structure": {"cell": {"a": 9.81, "c": 11.176}, "sites": [["Li", "6a", 0, 0, 0.25], ["Sr", "18e", 0.3521, 0, 0.25], ["Ta", "6b", 0, 0, 0], ["O", "36f", 0.0246, 0.1761, 0.3957]], "relaxed_in": "r²SCAN", "starting_structure": "a calculated one from the Materials Project"}, "ground_state": {"method": "r²SCAN", "program": "dft", "energy_above_hull_meV_per_atom": 0, "magnetic_order": "none"}, "notes_on_the_results": {"notes": ["The optical frequencies at Γ are without the shift of the longitudinal modes, which takes none above the highest.", "The zone's boundary is listed only where a wave doubles the cell. The softest mode there has 57% of its kinetic energy on O and 37% on Sr."]}, "run_times": {"this_property": ["r²SCAN single point, 15 runs (22 atoms, 32 k-points): 14 to 26 s each on 4 vCPUs (AMD EPYC), summing to 5.8 min.", "r²SCAN single point, 42 runs (44 atoms, 16 k-points): 9 to 20 s each on 16 vCPUs, summing to 11 min.", "r²SCAN DFPT permittivity and Born charges with their ground state (22 atoms, 32 k-points, further k-points of its own for the field's response): 22 s on 16 vCPUs (AMD EPYC).", "phonopy, phonon spectrum and thermal properties from given force constants (22 atoms): 3 s on 4 vCPUs (AMD EPYC).", "phonopy, phonon density of states from given force constants (22 atoms): 2 s on 4 vCPUs (AMD EPYC).", "phonopy, phonon dispersion from given force constants (22 atoms): 2 s on 4 vCPUs (AMD EPYC).", "Together these used 3.4 vCPU-hours."]}}